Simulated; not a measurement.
{"material": "amorphous Hf₇₆Ta₁₀Ti₈Nb₆ oxide", "family": "amorphous high-κ oxides", "design": {"base": "Hf", "second": "Ta", "second_percent": 10, "third": "Nb", "third_percent": 6, "fourth": "Ti", "fourth_percent": 8, "nitrogen": 0}, "nominal_atomic_percent": {"Hf": 24.68, "Nb": 1.95, "O": 67.53, "Ta": 3.25, "Ti": 2.6}, "method": "One cell of this glass, which learned potentials quenched from the melt and DFT then relaxed. One cell's values scatter about the glass's. Springs kept the hot anions from pairing. So fast a quench leaves more disorder than a real glass has, and the composition may really crystallise or unmix. VASP then calculated the cells in r²SCAN+rVV10 at one k-point, without spin. A cell counts as relaxed if no force is over 0.15 eV/Å. A learned potential proposes how the ions follow a strain or a field, and directions in which it slides are pinned. That can leave one cell's modulus a fifth too high. The moduli are Voigt's averages, an upper bound. Neighbours are counted within 1.32 times the cation's usual distance to its three nearest anions, and their means are over the cations. The mean bond length averages each kind of bond's median. The formation energy is from the elements' crystals and molecules, whose runs had their own cutoff and k-meshes, with no correction. The electrons' responses are plain r²SCAN's. The spectrum is of independent electrons on a finer mesh, with the empty bands raised by HSE06's shift. Tauc's line is fitted where α is 30,000 to 200,000 per cm, and no gap is given where it ends well below the cells' lowest transitions. The index is at 633 nm, from ε∞ in a finite field, with that spectrum's dispersion.", "check_against_measurements": {"summary": "Against measurements on dense films and bulk glasses of oxides and oxynitrides, this method's mean error, and its root-mean-square error in a change, were: density 1% low and 5% (45 cases); Young's modulus 18% low and 21% (29 cases); index 1% high and 3% (34 cases); dielectric constant κ 3% low and 37% (76 cases); Tauc gap 13% low and 23% (31 cases, and 1 with no value). Over amorphous materials of all sorts, they were 1% high and 2% for 50 bond lengths, and 1% high and 13% for 53 coordination numbers. No formation energy or thermal conductivity was compared.", "properties": {"density": {"bar": "met", "least_change_taken_as_resolved": "12%"}, "Young's modulus": {"bar": "missed, with an error in a change of 21% (23% among films), against a bar of 11% and 64% for predicting no change", "least_change_taken_as_resolved": "26%"}, "refractive index": {"bar": "missed, with an error in a change of 4.1% among films, against a bar of 3.5% and 19% for predicting no change", "least_change_taken_as_resolved": "7%"}, "dielectric constant κ": {"bar": "missed, with an error in a change of 37% (45% among films), against a bar of 15% and 90% for predicting no change", "least_change_taken_as_resolved": "57%"}, "Tauc gap": {"bar": "missed, with an error in a change of 23%, against a bar of 9% and 39% for predicting no change", "least_change_taken_as_resolved": "26%"}, "mean bond length": {"bar": "missed, with an error in a change of 2.7% among films, against a bar of 2% and 22% for predicting no change", "least_change_taken_as_resolved": "4%"}, "mean coordination number": {"bar": "missed, with an error in a change of 13% (15% among films), against a bar of 10% and 69% for predicting no change", "least_change_taken_as_resolved": "17%"}}}, "atoms_in_the_cell": {"Hf": 25, "Nb": 2, "O": 69, "Ta": 4, "Ti": 2}, "density_g_per_cm3": 8.325, "youngs_modulus_gpa": 108.319, "mean_coordination": 6.121, "mean_bond_length_angstrom": 2.064, "formation_energy_ev_per_atom": -3.534, "static_dielectric_constant": 20.402, "refractive_index": 2.09, "tauc_gap_ev": 4.817, "bulk_modulus_gpa": 107.241, "shear_modulus_gpa": 40.671, "electronic_dielectric_constant": 4.224, "hse06_gap_between_levels_at_gamma_ev": 4.703, "failures": [], "structure_from_the_learned_potential": {"cubic_cell_side_angstrom": 10.984, "positions_angstrom": {"Hf": [[7.02, 9.636, 6.956], [1.449, 3.869, 9.729], [7.953, 10.8, 4.002], [3.926, 6.115, 9.035], [8.8, 8.173, 1.917], [7.842, 1.983, 8.791], [1.042, 5.9, 4.899], [7.36, 6.629, 4.662], [10.643, 1.813, 4.227], [10.135, 10.815, 7.817], [10.149, 8.525, 5.823], [2.972, 0.913, 0.831], [5.365, 3.094, 2.757], [10.908, 6.828, 8.499], [3.778, 9.96, 8.668], [7.361, 6.352, 8.023], [7.973, 3.274, 5.557], [0.823, 9.567, 3.072], [6.97, 9.835, 10.001], [4.012, 5.901, 2.903], [1.225, 6.555, 0.574], [9.205, 5.071, 2.345], [4.887, 4.414, 5.697], [1.006, 3.616, 1.988], [4.134, 7.689, 6.014]], "Nb": [[4.057, 2.339, 8.593], [3.873, 8.575, 0.833]], "O": [[1.647, 5.936, 9.416], [3.505, 4.031, 9.449], [10.04, 3.258, 5.62], [7.392, 0.817, 10.683], [5.847, 5.988, 9.175], [5.366, 6.207, 4.496], [8.857, 10.159, 6.1], [8.349, 8.731, 3.859], [8.539, 1.702, 4.336], [6.233, 0.163, 2.928], [10.816, 10.787, 9.739], [7.776, 6.573, 2.607], [3.145, 0.661, 7.634], [5.027, 9.287, 10.476], [9.26, 2.539, 10.377], [4.807, 7.608, 2.022], [4.048, 1.808, 2.15], [5.15, 4.763, 1.81], [7.73, 8.8, 0.457], [8.654, 7.184, 6.164], [6.331, 10.487, 5.268], [0.38, 6.881, 6.527], [1.255, 10.948, 1.38], [7.954, 4.1, 8.702], [4.596, 8.833, 4.354], [0.214, 7.944, 4.159], [3.194, 9.449, 6.597], [3.842, 10.22, 1.914], [3.941, 0.844, 5.037], [9.927, 1.779, 7.822], [10.461, 10.789, 3.976], [4.007, 5.801, 6.954], [0.601, 10.143, 6.455], [9.12, 6.292, 9.131], [3.873, 7.953, 8.273], [10.203, 8.635, 7.926], [0.195, 4.692, 0.253], [1.871, 8.284, 1.598], [10.796, 4.386, 8.513], [6.878, 5.1, 6.34], [7.36, 2.035, 6.904], [2.236, 5.329, 1.915], [1.354, 4.397, 6.139], [3.281, 6.954, 10.904], [6.173, 3.186, 4.599], [4.243, 2.968, 6.873], [2.471, 9.705, 10.349], [1.027, 1.607, 5.818], [2.315, 10.25, 4.151], [7.146, 2.752, 1.85], [8.177, 10.799, 8.5], [6.166, 7.818, 6.377], [3.795, 0.896, 10.015], [0.088, 4.897, 3.403], [1.304, 2.153, 3.186], [1.841, 2.615, 0.372], [8.429, 4.831, 0.515], [10.43, 9.31, 1.462], [8.39, 4.916, 4.237], [2.805, 6.712, 4.592], [3.852, 4.128, 3.993], [5.799, 2.355, 9.045], [0.322, 7.921, 10.262], [9.93, 2.916, 2.138], [8.703, 0.237, 2.041], [5.66, 10.411, 8.235], [1.651, 2.542, 8.318], [10.245, 6.714, 1.614], [7.331, 8.345, 8.618]], "Ta": [[4.665, 10.578, 3.814], [8.455, 1.765, 1.064], [2.326, 0.132, 5.931], [0.631, 9.712, 10.963]], "Ti": [[9.206, 4.455, 9.959], [0.373, 3.126, 7.026]]}}, "structure_relaxed_by_dft": {"cubic_cell_side_angstrom": 10.944, "positions_angstrom": {"Hf": [[7.0, 9.62, 6.932], [1.441, 3.851, 9.691], [7.938, 10.766, 3.993], [3.91, 6.087, 9.008], [8.767, 8.133, 1.925], [7.808, 1.963, 8.754], [1.032, 5.89, 4.862], [7.326, 6.616, 4.659], [10.592, 1.819, 4.215], [10.108, 10.782, 7.765], [10.113, 8.51, 5.766], [2.962, 0.9, 0.827], [5.333, 3.084, 2.755], [10.861, 6.821, 8.448], [3.772, 9.925, 8.637], [7.338, 6.346, 7.987], [7.936, 3.27, 5.577], [0.833, 9.545, 3.048], [6.947, 9.799, 9.967], [4.005, 5.89, 2.884], [1.204, 6.529, 0.571], [9.145, 5.034, 2.347], [4.859, 4.387, 5.677], [1.006, 3.596, 1.983], [4.118, 7.651, 6.0]], "Nb": [[4.048, 2.329, 8.573], [3.865, 8.538, 0.823]], "O": [[1.631, 5.915, 9.375], [3.488, 4.019, 9.425], [10.002, 3.271, 5.597], [7.355, 0.82, 10.649], [5.83, 5.97, 9.149], [5.339, 6.178, 4.486], [8.821, 10.145, 6.071], [8.355, 8.684, 3.884], [8.502, 1.702, 4.343], [6.224, 0.133, 2.894], [10.781, 10.772, 9.689], [7.729, 6.548, 2.606], [3.13, 0.663, 7.612], [5.013, 9.241, 10.417], [9.248, 2.524, 10.335], [4.813, 7.587, 2.012], [4.041, 1.77, 2.159], [5.117, 4.743, 1.779], [7.692, 8.775, 0.474], [8.625, 7.152, 6.169], [6.298, 10.446, 5.239], [0.379, 6.872, 6.48], [1.245, 10.914, 1.388], [7.949, 4.073, 8.626], [4.585, 8.778, 4.334], [0.22, 7.905, 4.108], [3.189, 9.421, 6.572], [3.834, 10.174, 1.897], [3.937, 0.862, 5.022], [9.876, 1.789, 7.773], [10.414, 10.737, 3.968], [3.975, 5.766, 6.935], [0.604, 10.079, 6.396], [9.085, 6.277, 9.104], [3.854, 7.922, 8.239], [10.156, 8.625, 7.889], [0.185, 4.669, 0.258], [1.856, 8.265, 1.577], [10.756, 4.378, 8.467], [6.838, 5.08, 6.33], [7.299, 1.98, 6.877], [2.207, 5.327, 1.936], [1.36, 4.382, 6.103], [3.264, 6.906, 10.874], [6.157, 3.177, 4.587], [4.238, 2.937, 6.85], [2.464, 9.678, 10.315], [0.999, 1.587, 5.811], [2.343, 10.214, 4.118], [7.13, 2.755, 1.879], [8.164, 10.757, 8.474], [6.153, 7.783, 6.358], [3.809, 0.877, 9.984], [0.062, 4.874, 3.386], [1.311, 2.138, 3.188], [1.851, 2.607, 0.374], [8.38, 4.783, 0.503], [10.385, 9.273, 1.457], [8.345, 4.892, 4.235], [2.798, 6.693, 4.573], [3.829, 4.11, 3.969], [5.789, 2.382, 9.04], [0.304, 7.894, 10.216], [9.9, 2.893, 2.146], [8.686, 0.237, 2.039], [5.646, 10.4, 8.202], [1.653, 2.522, 8.287], [10.186, 6.678, 1.602], [7.306, 8.327, 8.586]], "Ta": [[4.654, 10.531, 3.804], [8.425, 1.768, 1.062], [2.332, 0.139, 5.901], [0.618, 9.677, 10.916]], "Ti": [[9.174, 4.435, 9.912], [0.371, 3.121, 6.998]]}}, "run_times": ["melt and quench on the learned potential PET-MAD-S 1.6 (with VASP's single points, to correct its pressure), 6 runs (98 to 102 atoms): 4,747 to 10,712 s each on 4 vCPUs (AMD EPYC, Intel Xeon).", "r²SCAN+rVV10 relaxation in VASP, 6 runs (98 to 102 atoms): 301 to 1,433 s each on 16 vCPUs (AMD EPYC, Intel Xeon).", "r²SCAN response to a field in VASP, 4 runs (98 to 102 atoms): 1,300 to 3,506 s each on 16 vCPUs (AMD EPYC, Intel Xeon).", "r²SCAN+rVV10 force constants in VASP, 4 runs (98 to 102 atoms): 823 to 995 s each on 16 vCPUs (Intel Xeon).", "r²SCAN+rVV10 elastic constants in VASP, 6 runs (98 to 102 atoms): 1,390 to 3,263 s each on 16 vCPUs (AMD EPYC, Intel Xeon).", "HSE06 levels in VASP, 4 runs (98 to 102 atoms): 156 to 314 s each on 16 vCPUs (Intel Xeon).", "r²SCAN optical spectrum in VASP, 4 runs (98 to 102 atoms): 673 to 808 s each on 16 vCPUs (AMD EPYC, Intel Xeon)."]}